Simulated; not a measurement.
{"formula": "AgCrS2", "space_group": "R3m", "property": "surface energy and band edges", "of": {"face": "(0 0 0 1)", "terminations": ["S, with Cr at 1.25 Å beneath it as cut", "Ag, with S at 1.78 Å beneath it as cut"]}, "method": {"name": "r²SCAN on a slab", "program": "dft"}, "notes": ["The cut breaks 9.3 Ag–S (2.41 Å) bonds per nm², for the two new faces together.", "The slab's two sides differ, so its energy and stress are their means, and any pair of numbers is in the order of the terminations.", "The slab is bare and stoichiometric. A learned potential (PET-OMat) chose its cut.", "The remaining notes are on the crystal's structure and ground state.", "A real form can lie above another if it is made at high pressure or temperature. DFT can also misrank two forms, as r²SCAN puts rutile above anatase, and hcp Co above bcc.", "r²SCAN can choose the wrong magnetic order, or give one to a crystal that really has none."], "caution": "Some of these results are doubtful; see the notes after them.", "values": {"mean_surface_energy_J_per_m2": null, "ionisation_energy_eV": null, "electron_affinity_eV": null}, "structure": {"cell": {"a": 3.529, "c": 20.387}, "sites": [["Ag", "3a", 0, 0, 0], ["Cr", "3a", 0, 0, 0.1537], ["S", "3a", 0, 0, 0.4206], ["S", "3a", 0, 0, 0.8816]], "relaxed_in": "r²SCAN", "starting_structure": "a measured one from the Crystallography Open Database", "slab": {"atoms": 32, "thickness_A": 27.2, "surface_cell": {"a": 3.53, "b": 6.11, "gamma": 90.0}}}, "ground_state": {"method": "r²SCAN", "program": "dft", "energy_above_hull_meV_per_atom": 13, "magnetic_order": "antiferromagnetic"}, "notes_on_the_results": {"notes": ["As cut, the slab has an electric field inside, from a polar cut or from charge that passes between its sides, and it wasn't relaxed. Another termination of this face needn't have one. Such a field tilts a slab's levels, and makes its energy depend on its thickness. So its figures are unreliable, and none is given as a value.", "The remaining notes are on the crystal's structure and ground state.", "The crystal lies 13 meV per atom above another structure of this formula, one built by analogy with a form of AuCrS₂, in space group R-3m.", "Without a U, the gap in r²SCAN of a compound with moments on an open d shell can be several times too narrow."], "on_the_method": {"known_error": "None applies, since it gives no value."}}, "run_times": {"this_property": ["The learned potential PET-OMat, first guess at the structure, which DFT may not use (8 atoms): 12 s on 4 vCPUs (AMD EPYC).", "The learned potential PET-OMat, screening and relaxations of candidate slabs, 5 runs (at most 96 atoms): from 33 s (1 face) to 3.9 min (12 faces) on 16 vCPUs, summing to 11 min.", "r²SCAN single point, 25 runs (spin-polarised): from 12 s (16 atoms, 60 k-points) to 8.3 min (80 atoms, 48 k-points, cell with vacuum) on 16 vCPUs, summing to 62 min.", "r²SCAN single point, 6 runs (spin-polarised): from 20 s (8 atoms, 96 k-points) to 55 s (16 atoms, 24 k-points, cell with vacuum) on 4 vCPUs (AMD EPYC), summing to 2.8 min.", "r²SCAN relaxation in a fixed cell, 6 runs (spin-polarised, cell with vacuum): from 17 s (16 atoms, 15 k-points, 4 steps) to 16 min (80 atoms, 22 k-points, 9 steps) on 16 vCPUs (AMD EPYC), summing to 28 min.", "HSE06 single point with band energies (8 atoms, 64 k-points, bands at 4 k-points, spin-polarised): 32 s on 16 vCPUs (AMD EPYC).", "r²SCAN single point with band energies (8 atoms, 64 k-points, bands at 1 k-point, spin-polarised): 7 s on 4 vCPUs (AMD EPYC).", "r²SCAN single point with band energies (80 atoms, 48 k-points, bands at 16 k-points, spin-polarised, cell with vacuum): 11 min on 16 vCPUs (AMD EPYC).", "HSE06 single point (16 atoms, 24 k-points, spin-polarised, cell with vacuum): 15 min on 16 vCPUs (AMD EPYC).", "HSE06 single point (56 atoms, 6 k-points, spin-polarised, cell with vacuum): 97 min on 32 vCPUs (AMD EPYC).", "Together these used 86 vCPU-hours.", "These runs were for 8 cuts of its faces together."]}}